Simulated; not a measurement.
{"formula": "LiTi3N4", "space_group": "Cmmm", "property": "optical response and colour of a metal", "method": {"name": "r²SCAN", "program": "dft", "known_error": "In our tests on 21 metals, its reflectance near 633 nm missed the measured one by 4 percentage points in the median, but by 19 to 28 in copper, TiN and AuAl₂, and in an earlier test by 38 in VN."}, "notes": ["The spectrum is that of independent particles, without local fields or spin–orbit coupling. The free electrons' damping isn't calculated, but taken as 0.1 eV. The transitions between bands are smeared by 0.1 eV, and their lifetimes, which would smooth peaks and dips, are left out.", "A reflectance is a flat surface's at normal incidence, and the colour is that of its mirror reflection in daylight. They and ε are means over polarisations. The film is free-standing and has that mean ε, and the sunlight is AM1.5G. The sphere is far smaller than the wavelength, and a value for a range is a mean over photon energy.", "The lowest plasmon is taken as the first energy at which ε₁ rises through zero with an ε₂ under 2, or under 5 if that zero is sharp. The strongest peak of energy loss can lie far higher."], "values": {"unscreened_plasma_energy_of_free_electrons_eV": 4.68, "least_unscreened_plasma_energy_over_polarisations_eV": 4.44, "polarisation_of_plasmon_and_onset": "none, as they are those of the mean ε", "lowest_plasmon_eV": 1.32, "interband_onset_eV": null, "width_of_clear_window_above_plasmon_eV": 0.18, "reflectance_percent": {"450 nm": 40, "550 nm": 35, "633 nm": 31, "650 nm": 30}, "permittivity_at_633_nm": {"ε1": 9.7, "ε2": 6.3}, "interband_ε2": {"0.5 eV": 3.4, "0.75 eV": 0.86, "1 eV": 0.61, "1.25 eV": 0.61, "1.5 eV": 0.99, "2 eV": 6.4, "3 eV": 8.4, "5 eV": 8.8}, "colour_CIELAB": {"L*": 66, "a*": -3, "b*": -5, "C*": 6}, "sunlight_absorbed_by_an_opaque_piece_percent": 57, "daylight_through_a_10_nm_film_percent": 42, "width_of_hyperbolic_range_eV": 0.15, "absorption_of_a_small_sphere_in_water_um2_per_um3": {"400 to 700 nm": 12, "700 to 1350 nm": 15}, "mean_interband_ε2_from_800_to_2500_nm": 0.95}, "structure": {"cell": {"a": 5.987, "b": 8.313, "c": 2.979}, "sites": [["Li", "2a", 0, 0, 0], ["Ti", "2b", 0.5, 0, 0], ["Ti", "4f", 0.25, 0.25, 0.5], ["N", "4h", 0.2647, 0, 0.5], ["N", "4i", 0, 0.2528, 0]], "relaxed_in": "r²SCAN", "starting_structure": "a calculated one from the Alexandria database"}, "ground_state": {"method": "r²SCAN", "program": "dft", "energy_above_hull_meV_per_atom": 17, "magnetic_order": "none"}, "notes_on_the_results": {"notes": ["The free electrons' plasma energy is 4.68 eV (4.8 along a, 4.4 along b and 4.8 along c). With the transitions between bands, the lowest plasmon lies at 1.32 eV, where the mean ε₁ rises through zero and ε₂, with the free electrons' part, is 1.6. By axis, the lowest plasmons are: 1.46 eV along a, 1.18 eV along b and 1.36 eV along c.", "Up to 8 eV, the mean ε₂ of the transitions between bands has local peaks of 12 at 2.6 eV, 9.5 at 5.3 eV and 11 at 6.9 eV. It is already over 1 at 0.3 eV, the lowest energy that is looked at, so no onset is given. But it falls under 1 higher up. Counting only energies below 5 eV, it stays there longest from 0.71 eV, and that stretch ends at 1.50 eV. It stays under 1 from the plasmon up to 1.50 eV, which is a clear window of 0.18 eV.", "At 633 nm, by axis, ε is 8.1 + 3.3i along a, 12 + 11i along b and 9.3 + 4.5i along c. Depending on the polarisation, it reflects 25% along a, 39% along b and 29% along c, a contrast of 14 points.", "Between 0.5 and 5 eV, a small sphere of it in water absorbs with its most prominent peak at 1.29 eV, where its cross-section for each volume is 41 μm² per μm³ and ε is −3.7 + 1.6i for the polarisation that absorbs most. The sphere's plasmon needs ε₁ near −3.5 and a small ε₂.", "From 1.24 eV to 1.39 eV the crystal is hyperbolic: ε₁ is negative for one polarisation and positive for another, and in both larger in size than ε₂. The loss matters least at 1.30 eV, where ε is −3.4 + 1.6i along a, 3.2 + 1.4i along b and −1.3 + 1.9i along c. Its lower end is set by the positive ε₁, and just beyond it ε is 1.4 + 1.5i along b. Its upper end is set by the negative ε₁, and just beyond it ε is −1.2 + 1.3i along a.", "The remaining notes are on the crystal's structure and ground state.", "The crystal lies 17 meV per atom above another structure of this formula, one from our own calculations in space group C2/m."]}, "run_times": {"this_property": ["r²SCAN single point with independent-particle optics (8 atoms, 864 k-points, 432-point k-mesh for the optics, 73 bands, k·p interpolation between the k-points): 53 s on 4 vCPUs (Intel Xeon)."]}}